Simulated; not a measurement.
{"formula": "Pd4Cu2Ag", "space_group": "R-3m", "property": "orbital make-up of the electronic states", "method": {"name": "r²SCAN, with Löwdin's projections of the states", "program": "our DFT code", "known_error": "In our tests on 61 crystals, our DFT code and VASP agreed within 0.05 eV on a centre and 1 point on a share nine times in ten, but another choice of orbitals often changes a share by 10 to 60% of itself, and typically moves a centre by 0.1 eV, or by 0.3 for an early metal's d and 0.7 for a metal's p."}, "notes": ["Our DFT code projects the states on free atoms' orbitals, made orthogonal by Löwdin's method, and our own script averages over energy, so counts and shares are approximate.", "A shell's centre is the mean energy of the middle 80% of its filled states, over all its element's atoms, and its marks are the means around their 10% and 90% points. Its count includes its share of the bonds, so a formally empty shell has one too.", "Energies are from the Fermi level, and states are counted down to −12 eV. A shell may have gaps between its marks, so its centre is a mean and needn't be a level. Weight in a distant band can pull a mark far out, and the centre too.", "Densities of states are of both spins, and are converged to about 5%, except beside narrow peaks and in dips. Those at the Fermi level are averaged over about 0.1 eV, so beside a steep edge they take in its tail.", "The rest of the states lies in shells that aren't named, such as most elements' outer s, or in no orbital, as between the atoms. Most metals' empty p shells aren't projected on, so their neighbours' counts and shares take in part of that weight."], "values": {"filled_shells": {"Pd 4d": {"electrons_per_atom": 9.4, "centre_eV": -2.46, "lower_mark_eV": -4.5, "upper_mark_eV": -0.5}, "Cu 3d": {"electrons_per_atom": 9.8, "centre_eV": -2.03, "lower_mark_eV": -3.6, "upper_mark_eV": -0.8}, "Ag 4d": {"electrons_per_atom": 9.9, "centre_eV": -4.57, "lower_mark_eV": -6.0, "upper_mark_eV": -2.6}}, "states_at_the_fermi_level_per_eV_per_atom": 0.73, "mean_states_per_eV_per_atom_in_ranges_from_the_fermi_level": {"−1.5 to 0 eV": 1.84, "−0.3 to 0 eV": 1.17, "0 to 0.3 eV": 0.43, "0 to 1.5 eV": 0.31}, "shares_at_the_fermi_level_percent": {"Pd 4d": 77, "Cu 3d": 10, "Ag 4d": 1, "the rest": 13}, "states_at_the_fermi_level_per_eV_per_atom_of_its_element": {"Pd 4d": 0.98, "Cu 3d": 0.25, "Ag 4d": 0.037}}, "structure": {"cell": {"a": 2.749, "c": 46.128}, "sites": [["Pd", "6c", 0, 0, 0.192], ["Pd", "6c", 0, 0, 0.3849], ["Cu", "6c", 0, 0, 0.0965], ["Ag", "3a", 0, 0, 0]], "relaxed_in": "r²SCAN", "starting_structure": "a calculated one from the Alexandria database"}, "ground_state": {"method": "r²SCAN", "program": "our DFT code", "energy_above_hull_meV_per_atom": 39, "magnetic_order": "none"}, "notes_on_the_results": {"notes": ["Within 1.5 eV of the Fermi level the density of states, per eV and atom and averaged over about 0.1 eV, is highest (2.43) at −1.40 eV. Within 1.5 eV of the Fermi level it is lowest (0.27) at +0.75 eV."]}, "run_times": {"this_property": ["Our DFT code, r²SCAN single point with density of states (7 atoms, 15×15×15 k-mesh, 27×27×27 k-mesh for the density of states): 66 s on 16 vCPUs (AMD EPYC)."]}}